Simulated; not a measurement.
{"subject": "Diffusion of Pb along the coincidence interface of Cu(111) with β-Si3N4(0001)", "series": ["Solutes and the host's own atoms diffusing along the coincidence interface of Cu(111) with β-Si3N4(0001), in which the moving element changes", "Diffusion of Pb along interfaces of Cu (fcc), in which the liner or cap changes"], "method": "Plane-wave PAW r²SCAN, at a cutoff of 510 eV, with no spin–orbit coupling, zero-point energy, tunnelling or entropy. The periodic cell has 116 sites and one defect, 7.6 Å from its images. Its size is fixed, as are the atoms at its second interface, 14.0 Å away through the Cu and 11.9 Å on the other side. The perfect crystal's cell has 108 sites, and meshes that are about as dense. A learned potential proposed the defect's forms and the hops between them, some of several atoms at once, from 4.5 Å into the Cu, where heights are negative, to 1.0 Å beyond the interface. The guest wasn't tried on the sites of the Si3N4 or inside that, where it may lie lower. An optimiser of ours then relaxed on r²SCAN's forces the forms that might be lowest, and the forms and saddles of the lowest routes, aiming at 0.03 eV/Å, on 6 k-points and with a Gaussian smearing of 0.25 eV. Those runs had no spin. It passed by those of the host's hops that the potential, corrected by the case's DFT results, put about 0.3 eV or more under their route's top. Hops in which atoms pass from site to site in a ring round the cell were left out. Each relaxed hop was traced from end to end, in steps that move no atom by more than about 1 Å, so a short one may have no points but its ends and its top. No frequencies were calculated. Each energy is a single point on 42 k-points, with a search for lower electronic states, extrapolated from a smearing of 0.15 eV. There the program solves a few k-points and interpolates to the rest, and the search's trials take a coarser mesh. The other methods are such single points on r²SCAN's deciding structures, on 42 k-points, scaled to their own volume of Cu: PBEsol (480 eV, lengths × 0.9964) and RPBE (480 eV, lengths × 1.0269). Lengths, charges and moments are r²SCAN's. A route is a chain of hops that carries Pb on without end, at least partly along the named direction, and its migration barrier is its highest point over that defect's lowest form. A guest and its vacancy or extra atom travel together, within about half the cell's width, so routes on which they part are left out. Each activation energy counts from the lowest state in its own cell, so where the interface binds the mover it can have a higher one than the crystal and still carry more. An activation energy adds the cost of forming that defect from the lowest state of Pb in the same cell, with the host's atoms taken from or given to the perfect crystal.", "known_errors": "In random cases without a gap, a second search, twice as hard and on another potential, changed the easiest direction's value by 0.03 eV on average (2% of the mean value), and by over 0.1 eV in 4 of 32, and the other direction's by 0.02 eV on average (1% of the mean value), and by over 0.1 eV in 3 of 32. In tests, mostly of metals' grain boundaries, a new search in a cell of about twice the area changed the easiest direction's value by 0.15 eV on average (8% of the mean value), and by over 0.1 eV in 7 of 12, and the other direction's by 0.13 eV on average (6% of the mean value), and by over 0.1 eV in 3 of 11. One ordered boundary or interface at 0 K isn't a real one, which is more disordered and has many routes.", "lab_check": "This sort missed its lab check, of activation energies along wires' interfaces. Differences between liners or caps were off by 0.39 eV, or 128% of their measured size. Real liners and caps are often amorphous, and ours are crystals.", "clean_interface": {"method": "r²SCAN", "surface_cells_of_wire_and_partner": [9, 1], "angle_between_their_shortest_lattice_vectors_deg": 0.0, "wire_strain_percent": 0, "partner_principal_strains_percent": [-0.3, -0.3], "wire_thickness_A": 14.0, "partner_thickness_A": 11.8, "wire_atoms_in_a_full_layer": 9, "wire_atoms_added_at_the_interface": -3, "wires_outer_layers": [{"atoms": 6, "spacing_from_the_partners_first_layer_A": 1.36}], "pairs_across_the_interface": {"Cu-N": {"shortest_A": 2.0, "within_2.44_A": {"pairs_per_nm2": 12.0, "mean_A": 2.01}}, "Cu-Si": {"shortest_A": 2.43, "within_2.92_A": {"pairs_per_nm2": 12.0, "mean_A": 2.51}}}, "work_of_parting_one_layer_within_the_wire_J_m2": 2.68, "found_by": "learned potentials' searches over translations and the number of the wire's atoms, with the lowest forms relaxed in r²SCAN. The orientation and termination were chosen, and the interface was kept sharp."}, "doubts": ["Some of these results are doubtful; see the notes after them."], "in_the_perfect_crystal": [{"defect": "Pb on a site", "searched": {"PET-MAD": {"starts": 5, "forms": 1}, "r²SCAN": {"forms": 1}}, "forms": [{"form": "A", "Pb": {"neighbours_A": {"Cu": [2.65, 2.65, 2.65, 2.65, 2.65, 2.65, 2.65, 2.65, 2.65, 2.65, 2.65, 2.65]}, "next_atom_beyond_those_A": 3.59, "Voronoi_volume_A3": 13.2, "from_the_nearest_Cu_site_A": 0.0, "Bader_charge_e": 0.12}, "over_the_lowest_form_eV": {"r²SCAN": 0.0}}], "lowest_form_over_the_lowest_state_of_Pb_here_eV": {"r²SCAN": 0.0, "PBEsol": 0.0, "RPBE": 0.0}}, {"defect": "Pb in place of Cu, with one Cu vacancy", "searched": {"PET-MAD": {"starts": 20, "forms": 5, "paths": 9}, "r²SCAN": {"forms": 2, "paths": 2, "further_tops_looked_at": 1}}, "forms": [{"form": "A", "Pb": {"neighbours_A": {"Cu": [2.58, 2.58, 2.58, 2.58, 2.65, 2.65, 2.76, 2.76, 2.76, 2.76, 2.85]}, "next_atom_beyond_those_A": 3.34, "Voronoi_volume_A3": 14.8, "from_the_nearest_Cu_site_A": 0.31, "Bader_charge_e": 0.17}, "emptiest_Cu_site_before_it_was_emptied": {"neighbours_A": {"Cu": [2.53, 2.53, 2.53, 2.53, 2.53, 2.53, 2.53, 2.53, 2.53, 2.53, 2.53, 2.53]}, "next_atom_beyond_those_A": 3.58, "Voronoi_volume_A3": 11.4}, "nearest_atom_to_that_site_now_A": 2.22, "Pb_to_that_A": 2.22, "over_the_lowest_form_eV": {"r²SCAN": 0.0}}, {"form": "B", "Pb": {"neighbours_A": {"Cu": [2.64, 2.65, 2.65, 2.65, 2.65, 2.65, 2.65, 2.66, 2.66, 2.66, 2.66, 2.67]}, "next_atom_beyond_those_A": 3.57, "Voronoi_volume_A3": 13.2, "from_the_nearest_Cu_site_A": 0.02, "Bader_charge_e": 0.13}, "emptiest_Cu_site_before_it_was_emptied": {"neighbours_A": {"Cu": [2.53, 2.53, 2.53, 2.53, 2.53, 2.53, 2.53, 2.53, 2.53, 2.53, 2.53, 2.53]}, "next_atom_beyond_those_A": 3.58, "Voronoi_volume_A3": 11.4}, "nearest_atom_to_that_site_now_A": 2.4, "Pb_to_that_A": 4.36, "over_the_lowest_form_eV": {"r²SCAN": 0.5}}], "lowest_form_over_the_lowest_state_of_Pb_here_eV": {"r²SCAN": 0.63, "PBEsol": 0.73, "RPBE": 0.55}, "main_hops": [{"hop": 1, "between_forms": ["A", "A"], "atoms_that_move_A": [["Pb", 1.91]], "Pb_at_the_top": {"neighbours_A": {"Cu": [2.49, 2.49, 2.49, 2.49, 2.83, 2.83, 2.83, 2.83]}, "next_atom_beyond_those_A": 3.33, "Voronoi_volume_A3": 16.1, "Bader_charge_e": 0.27}, "top_over_its_two_ends_eV": {"r²SCAN": [0.28, 0.28]}, "top_over_the_lowest_form_eV": {"r²SCAN": 0.28}}, {"hop": 2, "between_forms": ["A", "B"], "atoms_that_move_A": [["Cu", 2.39]], "Cu_at_the_top": {"neighbours_A": {"Cu": [2.33, 2.34, 2.35, 2.37]}, "next_atom_beyond_those_A": 2.7, "Voronoi_volume_A3": 14.5, "Bader_charge_e": 0.07}, "top_over_its_two_ends_eV": {"r²SCAN": [0.89, 0.38]}, "top_over_the_lowest_form_eV": {"r²SCAN": 0.89}}], "lowest_route_in_any_direction": {"hops_in_a_repeat": 7, "repeat_A": 2.53, "highest_hop": 2, "migration_barrier_eV": {"r²SCAN": 0.89, "PBEsol": 0.9, "RPBE": 0.76}}}, {"defect": "Pb as an interstitial, or on a site beside an interstitial Cu atom", "not_calculated": "The learned potential put this defect's forms, and any routes that it found, over 1 eV above another's."}], "at_the_interface": [{"defect": "Pb on a site", "searched": {"PET-MAD": {"starts": 21, "forms": 5}, "r²SCAN": {"forms": 1}}, "forms": [{"form": "A", "Pb": {"height_A": -2.34, "neighbours_A": {"Cu": [2.58, 2.59, 2.62, 2.62, 2.62, 2.7, 2.72, 2.88, 2.91, 2.93], "N": [3.16]}, "next_atom_beyond_those_A": 3.33, "Voronoi_volume_A3": 15.7, "from_the_nearest_Cu_site_A": 0.45, "Bader_charge_e": 0.28}, "over_the_lowest_form_eV": {"r²SCAN": 0.0}}], "lowest_form_over_the_lowest_state_of_Pb_here_eV": {"r²SCAN": 0.04, "PBEsol": 0.0, "RPBE": 0.08}}, {"defect": "Pb in place of Cu, with one Cu vacancy", "searched": {"PET-MAD": {"starts": 102, "forms": 65, "paths": 266}, "r²SCAN": {"forms": 14, "paths": 11, "further_tops_looked_at": 12}}, "forms": [{"form": "A", "Pb": {"height_A": -1.94, "neighbours_A": {"Cu": [2.69, 2.69, 2.7, 2.71, 2.73, 2.74, 2.84, 3.18, 3.21, 3.26, 3.28], "N": [3.01, 3.2], "Si": [3.04, 3.35]}, "next_atom_beyond_those_A": 3.98, "Voronoi_volume_A3": 17.4, "from_the_nearest_Cu_site_A": 0.82, "Bader_charge_e": 0.38}, "emptiest_Cu_site_before_it_was_emptied": {"height_A": -0.68, "neighbours_A": {"N": [2.01]}, "next_atom_beyond_those_A": 2.46, "Voronoi_volume_A3": 12.8}, "nearest_atom_to_that_site_now_A": 1.77, "Pb_to_that_A": 1.77, "over_the_lowest_form_eV": {"r²SCAN": 0.0}}, {"form": "B", "Pb": {"height_A": -2.37, "neighbours_A": {"Cu": [2.5, 2.61, 2.69, 2.77, 2.91, 2.98, 3.0, 3.07, 3.13], "Si": [3.17]}, "next_atom_beyond_those_A": 3.22, "Voronoi_volume_A3": 18.0, "from_the_nearest_Cu_site_A": 1.29, "Bader_charge_e": 0.35}, "emptiest_Cu_site_before_it_was_emptied": {"height_A": -2.68, "neighbours_A": {"Cu": [2.41, 2.51, 2.51, 2.53, 2.54, 2.55, 2.55, 2.56, 2.56, 2.56, 2.56]}, "next_atom_beyond_those_A": 3.48, "Voronoi_volume_A3": 12.3}, "nearest_atom_to_that_site_now_A": 1.38, "Pb_to_that_A": 1.38, "over_the_lowest_form_eV": {"r²SCAN": 0.58}}, {"form": "C", "Pb": {"height_A": -1.8, "neighbours_A": {"Cu": [2.61, 2.67, 2.69, 2.7, 2.77, 2.79, 2.81, 2.94, 3.22, 3.27], "Si": [2.77], "N": [3.16]}, "next_atom_beyond_those_A": 3.35, "Voronoi_volume_A3": 16.7, "from_the_nearest_Cu_site_A": 0.99, "Bader_charge_e": 0.17}, "emptiest_Cu_site_before_it_was_emptied": {"height_A": -0.68, "neighbours_A": {"N": [2.0]}, "next_atom_beyond_those_A": 2.41, "Voronoi_volume_A3": 12.2}, "nearest_atom_to_that_site_now_A": 1.53, "Pb_to_that_A": 1.53, "over_the_lowest_form_eV": {"r²SCAN": 0.65}}], "lowest_form_over_the_lowest_state_of_Pb_here_eV": {"r²SCAN": 0.0, "PBEsol": 0.05, "RPBE": 0.0}, "main_hops": [{"hop": 1, "between_forms": ["one that isn't listed", "one that isn't listed"], "atoms_that_move_A": [["Cu", 2.14]], "Cu_at_the_top": {"height_A": -2.77, "neighbours_A": {"Cu": [2.32, 2.33, 2.35, 2.36, 2.62, 2.65, 2.67]}, "next_atom_beyond_those_A": 3.06, "Voronoi_volume_A3": 14.1, "Bader_charge_e": 0.03}, "top_over_the_lowest_form_eV": {"r²SCAN": 1.73}}, {"hop": 2, "between_forms": ["B", "C"], "atoms_that_move_A": [["Cu", 2.56], ["Cu", 2.51], ["Pb", 1.57]], "Pb_at_the_top": {"height_A": -2.3, "neighbours_A": {"Cu": [2.54, 2.62, 2.67, 2.69, 2.72, 2.78, 2.84, 2.85, 2.86, 2.88, 3.11, 3.14], "Si": [3.11]}, "next_atom_beyond_those_A": 3.33, "Voronoi_volume_A3": 15.5, "Bader_charge_e": 0.11}, "top_over_its_two_ends_eV": {"r²SCAN": [1.2, 1.12]}, "top_over_the_lowest_form_eV": {"r²SCAN": 1.78}}], "lowest_route_along_[-101]": {"highest_hop": 2, "migration_barrier_eV": {"r²SCAN": 1.78, "PBEsol": 1.77, "RPBE": 1.65}}, "lowest_route_along_[1-21]": {"highest_hop": 2, "migration_barrier_eV": {"r²SCAN": 1.78, "PBEsol": 1.77, "RPBE": 1.65}}}, {"defect": "Pb as an interstitial, or on a site beside an interstitial Cu atom", "searched": {"PET-MAD": {"starts": 178, "forms": 32, "paths": 248}, "r²SCAN": {"forms": 10, "paths": 8, "further_tops_looked_at": 2}}, "forms": [{"form": "A", "Pb": {"height_A": -2.49, "neighbours_A": {"Cu": [2.61, 2.62, 2.62, 2.62, 2.63, 2.66, 2.69, 2.77, 2.81, 2.84, 2.87]}, "next_atom_beyond_those_A": 3.33, "Voronoi_volume_A3": 15.1, "from_the_nearest_Cu_site_A": 0.27, "Bader_charge_e": 0.23}, "Cu_atom_farthest_off_a_site": {"height_A": -1.22, "neighbours_A": {"N": [2.13], "Si": [2.2], "Cu": [2.3, 2.36, 2.42, 2.46, 2.58, 2.63]}, "next_atom_beyond_those_A": 2.77, "Voronoi_volume_A3": 11.7, "from_the_nearest_Cu_site_A": 1.88}, "Pb_to_that_A": 2.77, "host_atoms_well_off_their_sites": 1, "over_the_lowest_form_eV": {"r²SCAN": 0.0}}, {"form": "B", "Pb": {"height_A": -2.53, "neighbours_A": {"Cu": [2.55, 2.58, 2.58, 2.58, 2.64, 2.67, 2.7, 2.72, 2.75, 2.85, 2.86]}, "next_atom_beyond_those_A": 3.21, "Voronoi_volume_A3": 14.3, "from_the_nearest_Cu_site_A": 0.31, "Bader_charge_e": 0.17}, "Cu_atom_farthest_off_a_site": {"height_A": -1.2, "neighbours_A": {"N": [2.04], "Si": [2.26], "Cu": [2.27, 2.32, 2.5, 2.56, 2.65]}, "next_atom_beyond_those_A": 2.71, "Voronoi_volume_A3": 12.2, "from_the_nearest_Cu_site_A": 1.85}, "Pb_to_that_A": 3.6, "host_atoms_well_off_their_sites": 1, "over_the_lowest_form_eV": {"r²SCAN": 0.26}}, {"form": "C", "Pb": {"height_A": -1.81, "neighbours_A": {"Cu": [2.63, 2.63, 2.65, 2.73, 2.74, 2.75, 2.93, 2.99, 3.24], "Si": [2.79], "N": [3.12]}, "next_atom_beyond_those_A": 3.31, "Voronoi_volume_A3": 17.1, "from_the_nearest_Cu_site_A": 0.92, "Bader_charge_e": 0.24}, "Cu_atom_farthest_off_a_site": {"height_A": -1.2, "neighbours_A": {"N": [2.16], "Si": [2.27], "Cu": [2.29, 2.35, 2.44, 2.49, 2.57, 2.58, 2.64]}, "next_atom_beyond_those_A": 2.94, "Voronoi_volume_A3": 11.5, "from_the_nearest_Cu_site_A": 1.91}, "Pb_to_that_A": 3.51, "host_atoms_well_off_their_sites": 2, "over_the_lowest_form_eV": {"r²SCAN": 1.04}}, {"form": "D", "Pb": {"height_A": -0.91, "neighbours_A": {"N": [2.44], "Cu": [2.49, 2.61, 2.74, 2.78, 2.99, 3.01], "Si": [2.53]}, "next_atom_beyond_those_A": 3.29, "Voronoi_volume_A3": 17.3, "from_the_nearest_Cu_site_A": 0.94, "Bader_charge_e": 0.27}, "Cu_atom_farthest_off_a_site": {"height_A": -1.21, "neighbours_A": {"N": [2.25, 2.68], "Cu": [2.29, 2.32, 2.47, 2.53, 2.55, 2.57, 2.78], "Si": [2.3]}, "next_atom_beyond_those_A": 2.93, "Voronoi_volume_A3": 12.0, "from_the_nearest_Cu_site_A": 1.91}, "Pb_to_that_A": 3.01, "host_atoms_well_off_their_sites": 2, "over_the_lowest_form_eV": {"r²SCAN": 1.05}}, {"form": "E", "Pb": {"height_A": -0.62, "neighbours_A": {"N": [2.42, 2.74, 3.03], "Cu": [2.51, 2.65, 2.67, 2.73, 2.77, 2.85, 2.86], "Si": [2.89]}, "next_atom_beyond_those_A": 3.2, "Voronoi_volume_A3": 15.4, "from_the_nearest_Cu_site_A": 0.35, "Bader_charge_e": 0.63}, "Cu_atom_farthest_off_a_site": {"height_A": -1.18, "neighbours_A": {"N": [2.13], "Si": [2.27], "Cu": [2.33, 2.35, 2.41, 2.45, 2.5, 2.51, 2.64]}, "next_atom_beyond_those_A": 2.96, "Voronoi_volume_A3": 11.6, "from_the_nearest_Cu_site_A": 1.86}, "Pb_to_that_A": 4.03, "host_atoms_well_off_their_sites": 2, "over_the_lowest_form_eV": {"r²SCAN": 1.34}}], "lowest_form_over_the_lowest_state_of_Pb_here_eV": {"r²SCAN": 0.78, "PBEsol": 0.77, "RPBE": 0.57}, "main_hops": [{"hop": 1, "between_forms": ["E", "D"], "atoms_that_move_A": [["Cu", 2.79], ["Pb", 1.47]], "Pb_at_the_top": {"height_A": -0.66, "neighbours_A": {"N": [2.51, 2.74, 3.1], "Cu": [2.58, 2.64, 2.68, 2.74, 2.8, 2.89, 2.9], "Si": [2.82]}, "next_atom_beyond_those_A": 3.21, "Voronoi_volume_A3": 16.1, "Bader_charge_e": 0.56}, "top_over_its_two_ends_eV": {"r²SCAN": [0.33, 0.61]}, "top_over_the_lowest_form_eV": {"r²SCAN": 1.66}}, {"hop": 2, "between_forms": ["C", "B"], "atoms_that_move_A": [["Cu", 3.03], ["Cu", 2.64], ["Cu", 2.29], ["Pb", 0.86]], "Pb_at_the_top": {"height_A": -2.11, "neighbours_A": {"Cu": [2.55, 2.57, 2.65, 2.66, 2.76, 2.78, 2.84, 2.85, 3.07], "Si": [3.1]}, "next_atom_beyond_those_A": 3.24, "Voronoi_volume_A3": 16.2, "Bader_charge_e": 0.21}, "top_over_its_two_ends_eV": {"r²SCAN": [0.63, 1.41]}, "top_over_the_lowest_form_eV": {"r²SCAN": 1.67}}], "lowest_route_along_[-101]": {"hops_in_a_repeat": 13, "repeat_A": {"[-101]": 3.79, "[1-21]": 6.57}, "highest_hop": 2, "migration_barrier_eV": {"r²SCAN": 1.67, "PBEsol": 1.85, "RPBE": 1.21}}, "lowest_route_along_[1-21]": {"hops_in_a_repeat": 13, "repeat_A": {"[-101]": 3.79, "[1-21]": 6.57}, "highest_hop": 2, "migration_barrier_eV": {"r²SCAN": 1.67, "PBEsol": 1.85, "RPBE": 1.21}}}], "result": {"in the perfect crystal": {"carried_in_r²SCAN_by": "Pb in place of Cu, with one Cu vacancy", "activation_energy_eV": {"r²SCAN": 1.52, "PBEsol": 1.63, "RPBE": 1.31}}, "along [-101]": {"carried_in_r²SCAN_by": "Pb in place of Cu, with one Cu vacancy", "activation_energy_eV": {"r²SCAN": 1.78, "PBEsol": 1.82, "RPBE": 1.65}}, "along [1-21]": {"carried_in_r²SCAN_by": "Pb in place of Cu, with one Cu vacancy", "activation_energy_eV": {"r²SCAN": 1.78, "PBEsol": 1.82, "RPBE": 1.65}}, "segregation_energy_eV_negative_if_bound": {"r²SCAN": -0.85, "PBEsol": -0.84, "RPBE": -0.88}, "easiest_top_over_the_lowest_state_in_the_perfect_crystal_eV": {"r²SCAN": 0.92, "PBEsol": 0.98, "RPBE": 0.77}, "easiest_direction_less_the_perfect_crystal_eV": {"r²SCAN": 0.26, "PBEsol": 0.19, "RPBE": 0.34}, "agreement": "The methods agree on the sign. In r²SCAN, PBEsol and RPBE the activation energy is higher along the interface. They span 0.15 eV, or 44% of the largest.", "with_the_segregation_energy_counted": {"about": "That difference plus the segregation energy is the change in the activation energy of the flux of Pb, while it's dilute and in equilibrium with the perfect crystal. A strongly bound one soon fills its sites, and then gains less.", "easiest_direction_less_the_perfect_crystal_eV": {"r²SCAN": -0.6, "PBEsol": -0.64, "RPBE": -0.54}, "agreement": "The methods agree on the sign. In r²SCAN, PBEsol and RPBE that flux has a lower activation energy along the interface. They span 0.10 eV, or 16% of the largest."}, "log10_rates": {"about": "The common logarithm of (kT/h) exp(−E/kT), per second, with that activation energy as E. The prefactor is assumed, and entropies and correlation are left out, so it may be off by a few powers of ten.", "at_100_C": {"easiest direction": {"r²SCAN": -11.2, "PBEsol": -11.7, "RPBE": -9.4, "spread": 2.3}, "perfect crystal": {"r²SCAN": -7.6, "PBEsol": -9.1, "RPBE": -4.8, "spread": 4.3}}, "at_400_C": {"easiest direction": {"r²SCAN": -0.2, "PBEsol": -0.5, "RPBE": 0.8, "spread": 1.3}, "perfect crystal": {"r²SCAN": 1.8, "PBEsol": 0.9, "RPBE": 3.3, "spread": 2.4}}}}, "structures": {"of": "Pb in place of Cu, with one Cu vacancy, at the interface, relaxed in r²SCAN", "cell_A": [[7.5849, 0.0, 0.0], [-3.7924, 6.5687, 0.0], [0.0, 0.0, 25.8632]], "interface_at_z_A": 12.93, "symbols": "Si Si Si N N N N Si Si Si N N N N Cu Cu Cu Cu Cu Cu Cu Cu Cu Si Si Si N N N N Si Si Si N N N N Si Si Si N N N N Si Si Si N N N N Si Si Si N N N N Si Si Si N N N N Cu Cu Cu Cu Cu Cu Cu Cu Cu Cu Cu Cu Cu Cu Cu Cu Cu Cu Cu Cu Cu Cu Cu Cu Cu Cu Cu Cu Cu Cu Cu Cu Cu Cu Cu Cu Cu Cu Cu Cu Cu Cu Cu Cu Cu Cu Cu Cu Cu Pb", "lowest_form_A": [[0.22, 2.67, 22.4], [1.38, 5.42, 22.4], [-1.58, 5.06, 22.4], [0.01, 4.39, 22.44], [6.22, 1.98, 22.35], [2.78, 4.4, 22.35], [2.4, 0.21, 22.35], [3.6, 3.95, 23.8], [2.38, 1.15, 23.8], [5.42, 1.49, 23.8], [3.8, 2.2, 23.8], [-2.41, 4.61, 23.84], [1.02, 2.18, 23.84], [1.41, 6.37, 23.84], [2.53, 3.04, 25.83], [1.3, 5.21, 25.47], [3.7, 0.68, 25.83], [5.16, 2.87, 25.83], [3.75, 5.14, 25.85], [6.37, 0.77, 25.85], [0.07, 2.86, 25.47], [-1.35, 5.09, 25.47], [1.28, 0.68, 25.85], [0.21, 2.65, 13.66], [1.35, 5.52, 13.68], [-1.65, 5.04, 13.61], [-0.01, 4.4, 13.53], [6.19, 2.05, 13.68], [2.74, 4.54, 13.68], [2.41, 0.2, 13.62], [3.55, 3.98, 15.06], [2.41, 1.18, 15.06], [5.34, 1.57, 15.1], [3.76, 2.25, 14.99], [-2.42, 4.62, 15.12], [1.01, 2.2, 15.13], [1.32, 6.43, 15.16], [0.18, 2.69, 16.57], [1.37, 5.44, 16.58], [-1.59, 5.1, 16.56], [-0.01, 4.41, 16.54], [6.18, 2.0, 16.57], [2.78, 4.44, 16.56], [2.38, 0.25, 16.54], [3.59, 3.94, 18.0], [2.4, 1.18, 18.0], [5.37, 1.53, 18.02], [3.78, 2.22, 17.99], [-2.42, 4.64, 18.01], [1.0, 2.19, 18.02], [1.4, 6.38, 18.04], [0.2, 2.68, 19.48], [1.38, 5.43, 19.48], [-1.59, 5.08, 19.47], [-0.0, 4.4, 19.48], [6.2, 1.98, 19.47], [2.79, 4.42, 19.46], [2.38, 0.24, 19.45], [3.6, 3.92, 20.91], [2.41, 1.17, 20.91], [5.38, 1.51, 20.91], [3.79, 2.2, 20.93], [-2.4, 4.62, 20.92], [1.01, 2.19, 20.93], [1.4, 6.36, 20.93], [3.81, 2.18, 1.98], [2.51, 4.39, 1.96], [1.27, 6.54, 1.94], [-1.2, 2.2, 1.96], [-2.5, 4.36, 1.94], [0.02, -0.01, 2.0], [1.28, 2.19, 1.94], [0.02, 4.37, 1.67], [-1.25, 6.51, 1.96], [5.09, 1.43, 4.0], [3.81, 3.63, 4.0], [2.54, 5.81, 4.02], [0.03, 1.44, 4.02], [-1.22, 3.63, 3.96], [-2.5, 5.8, 4.01], [2.55, 1.42, 4.0], [1.27, 3.63, 3.98], [0.03, 5.79, 3.97], [0.04, 2.88, 6.06], [-1.23, 5.06, 6.04], [1.29, 0.69, 6.07], [2.55, 2.88, 6.06], [1.3, 5.06, 6.06], [3.83, 0.68, 6.04], [5.1, 2.88, 6.04], [3.82, 5.07, 6.05], [6.36, 0.69, 6.06], [1.3, 2.13, 8.13], [0.05, 4.32, 8.11], [2.56, -0.08, 8.1], [3.84, 2.14, 8.09], [2.57, 4.33, 8.13], [5.11, -0.05, 8.11], [6.36, 2.13, 8.11], [-2.49, 4.34, 8.09], [0.04, -0.07, 8.12], [2.63, 1.33, 10.12], [0.05, 5.77, 10.12], [5.08, 1.4, 10.21], [3.91, 3.58, 10.17], [2.58, 5.8, 10.21], [-0.0, 1.34, 10.15], [-1.24, 3.59, 10.11], [-2.45, 5.78, 10.26], [6.26, 0.63, 12.25], [5.18, 3.0, 12.23], [3.93, 5.1, 12.25], [1.21, 0.97, 12.22], [3.81, 0.56, 12.22], [1.35, 3.52, 10.99]], "top_of_the_easiest_route_A": [[0.22, 2.67, 22.4], [1.38, 5.42, 22.4], [-1.58, 5.06, 22.4], [0.01, 4.39, 22.44], [6.22, 1.98, 22.35], [2.78, 4.4, 22.35], [2.4, 0.21, 22.35], [3.6, 3.95, 23.8], [2.38, 1.15, 23.8], [5.42, 1.49, 23.8], [3.8, 2.2, 23.8], [-2.41, 4.61, 23.84], [1.02, 2.18, 23.84], [1.41, 6.37, 23.84], [2.53, 3.04, 25.83], [1.3, 5.21, 25.47], [3.7, 0.68, 25.83], [5.16, 2.87, 25.83], [3.75, 5.14, 25.85], [6.37, 0.77, 25.85], [0.07, 2.86, 25.47], [-1.35, 5.09, 25.47], [1.28, 0.68, 25.85], [0.32, 2.62, 13.62], [1.36, 5.44, 13.67], [-1.58, 5.0, 13.64], [0.04, 4.33, 13.55], [6.29, 2.01, 13.63], [2.76, 4.43, 13.66], [2.6, 0.14, 13.68], [3.62, 3.93, 15.08], [2.5, 1.14, 15.09], [5.45, 1.52, 15.06], [3.86, 2.21, 14.99], [-2.38, 4.62, 15.14], [1.08, 2.14, 15.12], [1.45, 6.38, 15.13], [0.25, 2.66, 16.55], [1.43, 5.41, 16.57], [-1.53, 5.07, 16.57], [0.05, 4.38, 16.52], [6.25, 1.96, 16.54], [2.82, 4.39, 16.56], [2.46, 0.22, 16.57], [3.63, 3.91, 18.01], [2.45, 1.17, 18.01], [5.42, 1.51, 18.0], [3.83, 2.2, 17.99], [-2.37, 4.62, 18.02], [1.04, 2.18, 18.02], [1.44, 6.36, 18.02], [0.23, 2.67, 19.47], [1.41, 5.42, 19.47], [-1.56, 5.07, 19.48], [0.03, 4.39, 19.47], [6.23, 1.96, 19.46], [2.81, 4.4, 19.46], [2.41, 0.22, 19.47], [3.61, 3.91, 20.91], [2.42, 1.17, 20.91], [5.39, 1.51, 20.9], [3.81, 2.2, 20.93], [-2.39, 4.62, 20.92], [1.02, 2.19, 20.93], [1.42, 6.36, 20.92], [3.75, 2.19, 1.98], [2.44, 4.42, 1.96], [1.22, 6.56, 1.95], [-1.27, 2.21, 1.98], [-2.56, 4.37, 1.96], [-0.04, 0.0, 2.01], [1.21, 2.21, 1.94], [-0.04, 4.38, 1.67], [-1.31, 6.52, 1.96], [4.97, 1.46, 4.0], [3.69, 3.65, 4.0], [2.43, 5.84, 4.03], [-0.09, 1.47, 4.03], [-1.34, 3.66, 4.0], [-2.61, 5.83, 4.03], [2.43, 1.45, 3.99], [1.15, 3.66, 3.97], [-0.08, 5.81, 3.98], [-0.13, 2.92, 6.09], [-1.38, 5.1, 6.08], [1.12, 0.73, 6.06], [2.38, 2.91, 6.03], [1.12, 5.1, 6.09], [3.65, 0.72, 6.04], [4.93, 2.93, 6.06], [3.66, 5.1, 6.06], [6.17, 0.74, 6.07], [1.1, 2.16, 8.14], [-0.15, 4.33, 8.2], [2.31, 0.01, 8.09], [3.63, 2.19, 8.07], [2.36, 4.34, 8.11], [4.85, 0.0, 8.12], [6.17, 2.19, 8.17], [-2.7, 4.41, 8.13], [-0.23, 0.0, 8.09], [2.42, 1.46, 10.15], [-0.49, 5.8, 10.15], [4.86, 1.49, 10.15], [3.62, 3.58, 10.18], [0.69, 3.07, 10.43], [-1.59, 3.68, 10.19], [-2.88, 6.04, 10.17], [2.46, 2.99, 12.27], [6.79, 1.25, 11.72], [5.09, 2.9, 12.3], [4.1, 5.08, 12.28], [1.44, 0.82, 12.25], [4.0, 0.55, 12.28], [2.0, 5.59, 10.63]]}, "notes_on_the_results": {"doubts": ["For Pb in place of Cu, with one Cu vacancy, at the interface: its highest hop along [-101] moves 3 atoms at once, by 6.6 Å in all, in a cell only 7.6 Å wide, so its barrier may depend on that width.", "For Pb in place of Cu, with one Cu vacancy, at the interface: its highest hop along [1-21] moves 3 atoms at once, by 6.6 Å in all, in a cell only 7.6 Å wide, so its barrier may depend on that width.", "For Pb as an interstitial, or on a site beside an interstitial Cu atom, at the interface: its highest hop along [-101] moves 4 atoms at once, by 8.8 Å in all, in a cell only 7.6 Å wide, so its barrier may depend on that width.", "For Pb as an interstitial, or on a site beside an interstitial Cu atom, at the interface: its highest hop along [1-21] moves 4 atoms at once, by 8.8 Å in all, in a cell only 7.6 Å wide, so its barrier may depend on that width."]}, "run_times": ["search for forms and paths on the learned potential PET-MAD, 19 runs (107 to 117 atoms): 2 to 5,252 s each on 8 vCPUs (AMD EPYC, Intel Xeon).", "search for forms and paths on the learned potential PET-MAD, 3 runs (115 to 117 atoms): 34 to 2,088 s each on 16 vCPUs (AMD EPYC, Intel Xeon).", "force constants on the learned potential PET-MAD, from which DFT's optimiser starts, 16 runs (115 to 117 atoms): 31 to 136 s each on 8 vCPUs (AMD EPYC, Intel Xeon).", "r²SCAN relaxations of forms, paths and saddles in the DFT code, 20 runs (115 to 117 atoms): 13 to 89 s each on one H100.", "r²SCAN single point, with a search for lower electronic states, in the DFT code, 19 runs (107 to 117 atoms): 30 to 47 s each on one H100.", "PBEsol stresses of the perfect crystal, for its lattice, in the DFT code (1 atoms): 4 s on 16 vCPUs (AMD EPYC).", "PBEsol single point, with a search for lower electronic states, in the DFT code, 11 runs (107 to 117 atoms): 20 to 33 s each on one H100.", "RPBE stresses of the perfect crystal, for its lattice, in the DFT code (1 atoms): 5 s on 16 vCPUs (AMD EPYC).", "RPBE single point, with a search for lower electronic states, in the DFT code, 11 runs (107 to 117 atoms): 19 to 30 s each on one H100.", "r²SCAN single point, with a search for lower electronic states, in the DFT code (116 atoms): 39 s on one H200.", "PBEsol single point, with a search for lower electronic states, in the DFT code (116 atoms): 24 s on one H200.", "RPBE single point, with a search for lower electronic states, in the DFT code (116 atoms): 19 s on one H200.", "r²SCAN relaxations of forms, paths and saddles in the DFT code, 5 runs (107 to 108 atoms): 243 to 507 s each on 8 vCPUs (AMD EPYC 9755)."]}